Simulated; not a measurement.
{"formula": "K7SrGd2B15O30", "space_group": "R32", "property": "magnetic ordering temperature, exchange couplings and magnons", "method": {"name": "r²SCAN fit to collinear orders' energies, with a classical Monte Carlo", "program": "The DFT code and UppASD 6.0.2", "known_error": "Our tests had too few crystals with such spins to give its error."}, "notes": ["These values belong to the calculated collinear order, which may well not be the real one, and another order would have others.", "The couplings are from the energies of collinear orders, with the relaxed crystal held. 12 runs were made, in cells of up to 110 atoms. The k-meshes have 8 to 27 points.", "The remaining notes are on the crystal's structure and ground state.", "The gap in r²SCAN is typically 20 to 30% too narrow, by our tests.", "r²SCAN can choose the wrong magnetic order, or give one to a crystal that really has none."], "caution": "The crystal's structure or ground state is in some doubt; see the notes after the results.", "values": {"curie_temperature_K": null}, "structure": {"cell": {"a": 13.175, "c": 15.469}, "sites": [["K", "3a", 0, 0, 0], ["K", "9d", 0.4867, 0, 0], ["K", "9e", 0.4651, 0, 0.5], ["Sr", "3b", 0, 0, 0.5], ["Gd", "6c", 0, 0, 0.2719], ["B", "9d", 0.746, 0, 0], ["B", "18f", 0.0799, 0.5478, 0.2829], ["B", "18f", 0.1, 0.8715, 0.1307], ["O", "18f", 0.004, 0.8136, 0.0773], ["O", "18f", 0.0055, 0.4739, 0.2182], ["O", "18f", 0.038, 0.5999, 0.339], ["O", "18f", 0.043, 0.1446, 0.622], ["O", "18f", 0.0599, 0.1653, 0.196]], "relaxed_in": "r²SCAN", "starting_structure": "a measured one from the Crystallography Open Database"}, "ground_state": {"method": "r²SCAN", "program": "dft", "energy_above_hull_meV_per_atom": 5, "magnetic_order": "ferromagnetic", "kind_of_order_is_decided_in_this_method": false}, "notes_on_the_results": {"notes": ["They are fitted to E = −Σ J e·e over pairs of unit vectors, so a positive J favours parallel spins. There are 5 couplings, out to 9.2 Å, which take in those of longer bonds. The fit misses the energies by 0.00 meV per spin, where those energies span 0.00 meV per spin. The spins are Gd 7.0 μB, by the orders' net moments.", "No coupling reaches 0.01 meV, so its spins are as good as free, and there are no values.", "The remaining notes are on the crystal's structure and ground state.", "The magnetic order is undecided, since the lowest states are too close to rank with confidence. The spins lie 7.1 Å or more apart and hardly couple, so they would be paramagnetic at all but the lowest temperatures."]}, "run_times": {"this_property": ["r²SCAN single point, 12 runs (spin-polarised): from 30 s (55 atoms, 3×3×3 k-mesh) to 72 s (110 atoms, 9 k-points) on 16 vCPUs (AMD EPYC), summing to 9.0 min."]}}